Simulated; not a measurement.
{"formula": "Ag2GeF6", "space_group": "P2_1/c", "property": "orbital make-up of the electronic states", "method": {"name": "r²SCAN, with Löwdin's projections of the states", "program": "our DFT code", "known_error": "In our tests on 61 crystals, our DFT code and VASP agreed within 0.05 eV on a centre and 1 point on a share nine times in ten, but another choice of orbitals often changes a share by 10 to 60% of itself, and typically moves a centre by 0.1 eV, or by 0.3 for an early metal's d and 0.7 for a metal's p."}, "notes": ["Our DFT code projects the states on free atoms' orbitals, made orthogonal by Löwdin's method, and our own script averages over energy, so counts and shares are approximate.", "A shell's centre is the mean energy of the middle 80% of its filled states, over all its element's atoms, and its marks are the means around their 10% and 90% points. Its count includes its share of the bonds, so a formally empty shell has one too.", "What a shell has below the lowest energy that is counted, as in the 2s bands of N, O and F, is left out, so its count can be short.", "Energies are from the valence-band top, and states are counted down to −12 eV, or −17 for Ge 4s. A shell may have gaps between its marks, so its centre is a mean and needn't be a level. Weight in a distant band can pull a mark far out, and the centre too.", "The shares of the highest filled and the lowest empty state are means over any states that are degenerate with them. Those within 0.3 eV can differ, since a flatter band nearby can outweigh that state.", "The remaining notes are on the crystal's structure and ground state.", "The crystal lies 6 meV per atom above another structure of this formula, one from Alexandria in space group P2_1/c too but with its atoms arranged differently.", "r²SCAN puts Cu's and Ag's filled d levels too high, so such a compound's gap is typically 1 to 2 eV too narrow, and can close."], "caution": "Some of these results are doubtful; see the notes after them.", "structure": {"cell": {"a": 5.76, "b": 5.705, "c": 9.539, "beta": 125.2}, "sites": [["Ag", "4e", 0.2754, 0.0441, 0.761], ["Ge", "2a", 0, 0, 0], ["F", "4e", 0.1223, 0.0342, 0.2206], ["F", "4e", 0.2257, 0.7463, 0.0575], ["F", "4e", 0.2872, 0.1852, 0.0399]], "relaxed_in": "r²SCAN", "starting_structure": "a calculated one from the Alexandria database"}, "values": {"filled_shells": {"Ag 4d": {"electrons_per_atom": 10.0, "centre_eV": -0.41, "lower_mark_eV": -1.6, "upper_mark_eV": -0.1}, "Ge 4s": {"electrons_per_atom": 0.5, "centre_eV": -8.61, "lower_mark_eV": -8.7, "upper_mark_eV": -8.6}, "Ge 4p": {"electrons_per_atom": 0.7, "centre_eV": -5.96, "lower_mark_eV": -6.1, "upper_mark_eV": -5.0}, "F 2p": {"electrons_per_atom": 5.6, "centre_eV": -4.03, "lower_mark_eV": -6.2, "upper_mark_eV": -2.6}}, "shares_within_0.3_eV_of_the_valence_band_top_percent": {"Ag 4d": 88, "F 2p": 12, "the rest": 1}, "shares_within_0.3_eV_of_the_conduction_band_bottom_percent": {"Ge 4s": 8, "F 2p": 5, "the rest": 86}, "shares_of_the_highest_filled_state_percent": {"Ag 4d": 84, "F 2p": 16}, "shares_of_the_lowest_empty_state_percent": {"Ge 4s": 7, "F 2p": 4, "the rest": 89}}, "ground_state": {"method": "r²SCAN", "program": "our DFT code", "energy_above_hull_meV_per_atom": 6, "magnetic_order": "none"}, "notes_on_the_results": {"notes": ["The rest of the states lies in shells that aren't named, such as most elements' outer s, or in no orbital, as between the atoms. At the conduction-band bottom it is so large that the named shells are a poor description. Most metals' empty p shells aren't projected on, so their neighbours' counts and shares take in part of that weight."]}, "run_times": {"this_property": ["Our DFT code, r²SCAN single point with density of states (18 atoms, 100 k-points, 700-point k-mesh for the density of states): 32 s on 16 vCPUs (AMD EPYC)."]}}